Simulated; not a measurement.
{"property": "migration barrier, by several methods", "host": "HfO2", "host_structure": "monoclinic", "defect": "interstitial As", "charge": 3, "unpaired_electrons": 0, "definition": "The highest point of the lowest path that was found on which the guest can travel without end in at least one direction, counted from the defect's lowest form (a form is a relaxed local minimum), at a fixed charge and spin. As for diffusion in equilibrium, the path needn't pass through that form, though a guest that starts there has to get out of it first. The guest may take a host atom's site while that atom stays beside it (within 3.3 Å for the lowest form, unless the path has a lower one, and about 4.7 Å on the way, or 0.3 Å more in the larger cell). It leaves out the energy to form the defect, and any trapping at others. That path is r²SCAN's, for travel along [1 0 1]. A rough first look in r²SCAN tried the charges +5, +3, +1 and −1. This one was taken as the lowest of those over part of the gap. It needn't be the stable one at a given Fermi level.", "in_every_method": "The structures are r²SCAN's, in fixed supercells on the host's r²SCAN lattice, and the other methods' values are at those. A method shares the doubts of those that it builds on. There is no zero-point, thermal or spin–orbit term, and the two functionals have no added dispersion term. The values are for supercells with no spin polarisation, and a state with opposite moments on two parts of the defect can be lower. A charged cell has a uniform background, and no correction, which would nearly cancel in a barrier.", "check_against_measurements": "The only measured barriers of interstitials in oxides were of H, Li and He in TiO₂, SnO₂ and In₂O₃. The methods agreed far better with each other than with those. The search can miss a lower form or path, which no later method would mend, and a measured barrier can include trapping or be along a harder direction.", "methods": [{"method": "r²SCAN", "program": "dft", "how": "Plane-wave PAW DFT, on the host's r²SCAN lattice, with the supercell fixed and all atoms free. Forms were relaxed from many starts and joined by climbing-image elastic bands, in r²SCAN at 420 eV, in 96 sites with one mean-value k-point. The search then went on from its low forms and hops in 240 sites with the Γ point. In all it took 144 relaxations and 105 bands in r²SCAN. r²SCAN's barrier is from single points on the deciding structures, at 520 eV with one mean-value k-point. Those runs were made earlier, and aren't among the times below.", "known_error": "It missed 5 measured barriers in oxides by 0.42 eV on average (at worst 1.16 too low).", "barrier_eV": 3.31}, {"method": "HSE06", "program": "dft", "how": "r²SCAN's value, plus the change from r²SCAN to HSE06 in self-consistent single points, in 96 sites at 520 eV with one mean-value k-point.", "known_error": "It missed 5 measured barriers in oxides by 0.44 eV on average (at worst 1.17 too low).", "barrier_eV": 3.39}, {"method": "RPA+ on r²SCAN's orbitals", "program": "dft", "how": "r²SCAN's value, plus the change from r²SCAN to exact exchange with random-phase correlation and a local short-range correction, evaluated once on r²SCAN's orbitals. That is for the whole cell of 96 sites at 500 eV, without the cores' correlation, at the one k-point (½, ½, 0).", "known_error": "It missed 5 measured barriers in oxides by 0.47 eV on average (at worst 1.16 too low). Another k-point moved its change by up to 0.24 eV in a test with a small gap, and by 0.03 or less in four others.", "barrier_eV": 3.45, "each_run_with_its_scf": ["53.5 minutes on 60 vCPUs, with 39 GiB", "54.0 minutes on 60 vCPUs, with 39 GiB"]}, {"method": "RPA+ on HSE06's orbitals", "program": "dft", "how": "HSE06's value, plus the change from HSE06 to exact exchange with random-phase correlation and a local short-range correction, evaluated once on HSE06's orbitals. That is for the whole cell of 96 sites at 500 eV, without the cores' correlation, at the one k-point (½, ½, 0).", "known_error": "It missed 5 measured barriers in oxides by 0.47 eV on average (at worst 1.16 too low). Other k-points moved its change by up to 0.05 eV in five hops in Si and Ge.", "barrier_eV": 3.47, "each_run_with_its_scf": ["80.1 minutes on 60 vCPUs, with 63 GiB", "63.1 minutes on 60 vCPUs, with 63 GiB"]}, {"method": "CCSD(T) embedded in RPA+", "program": "dft", "how": "The value in RPA+ on HSE06's orbitals, plus the change when coupled cluster with singles, doubles and perturbative triples replaces it for 52 electrons on and around 1 As and 5 O, in the same cell and at the same k-point. It keeps about 8 to 11 virtual natural orbitals for each occupied one, with an MP2 correction for more. The rest of the crystal stays in RPA+.", "known_error": "It missed 5 measured barriers in oxides by 0.46 eV on average (at worst 1.13 too low). A larger region or more virtual orbitals moved it by up to 0.03 eV in five simple closed-shell hops.", "barrier_eV": 3.51, "each_run_with_its_scf_and_rpa": ["76.8 minutes on 60 vCPUs, with 63 GiB", "147.5 minutes on 60 vCPUs, with 63 GiB"]}], "warnings_in_those_runs": {"correlation_precision": "With these settings, the correlated method runs partly below double precision."}, "structures": {"about": "r²SCAN's places in the smaller cell, in Å, of the atoms near the change, at the minimum and then at the saddle, where like atoms are paired by nearness. The saddle needn't lie beside the minimum, so the arrows needn't show a single hop, and an atom's periodic image may be nearer to the guest than the place that is shown. A star marks CCSD(T)'s region.", "unit_cell_ang": [[5.114, 0.0, 0.0], [0.0, 5.182, 0.0], [-0.871, 0.0, 5.223]], "supercell_ang": [[-1.741, 0.0, 10.446], [9.357, 0.0, 5.223], [-0.871, 10.363, 5.223]], "atoms": ["As* 0.00 0.00 0.00 → -1.60 0.17 -0.82", "O* 0.95 -0.56 1.34 → 1.02 -0.67 1.24", "O* -1.33 -1.12 0.33 → -1.61 -1.17 0.31", "O* -0.80 1.48 0.58 → -0.99 1.44 0.45", "O* -3.04 1.07 -0.45 → -3.15 1.08 -0.42", "O* -0.72 -1.01 -2.54 → -0.63 -1.05 -2.60", "O -0.35 1.59 -2.26 → -0.28 1.63 -2.30", "O 2.19 1.03 -0.55 → 2.12 1.08 -0.52", "Hf 1.22 0.29 -2.16 → 1.19 0.26 -2.04", "O -3.57 -1.48 -1.52 → -3.50 -1.38 -1.54", "O 1.53 -1.60 -1.53 → 1.51 -1.62 -1.49", "Hf -2.52 0.45 1.54 → -2.53 0.44 1.70", "Hf -1.96 2.59 -1.24 → -1.92 2.82 -1.32", "Hf -1.87 -2.58 -1.28 → -1.88 -2.71 -1.29", "Hf -0.18 -2.28 1.98 → -0.08 -2.13 1.85", "O -2.66 1.94 -3.13 → -2.65 1.93 -3.13", "Hf -1.54 0.42 -3.88 → -1.51 0.44 -3.95", "Hf 2.88 0.46 1.42 → 2.68 0.37 1.38", "O 1.62 1.95 2.07 → 1.58 1.94 2.08"]}, "run_times": ["r²SCAN single point, in the DFT code, 2 runs (97 atoms): 15 to 16 s each on 16 vCPUs (AMD EPYC).", "HSE06 single point, in the DFT code, 2 runs (97 atoms): 81 to 95 s each on 16 vCPUs (AMD EPYC).", "RPA+ single point on r²SCAN's orbitals, in the DFT code, 2 runs (97 atoms): 3,210 to 3,239 s each on 60 vCPUs (Intel Xeon).", "RPA+ single point on HSE06's orbitals, in the DFT code, 2 runs (97 atoms): 3,785 to 4,805 s each on 60 vCPUs (Intel Xeon).", "CCSD(T) within RPA+ single point on HSE06's orbitals, in the DFT code, 2 runs (97 atoms): 4,610 to 8,850 s each on 60 vCPUs (AMD EPYC, Intel Xeon)."]}